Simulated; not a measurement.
{"subject": "Diffusion of one H adatom on Zr(0001)", "series": ["Adatoms on Zr(0001), in which the adatom changes", "H adatoms on metals' close-packed faces, in which the substrate's metal changes"], "substrate": "The cell has Zr₆₄ and one adatom, in 12.74 × 12.74 Å at 60°, and is 22.8 Å high. It was cut from the hcp crystal (a = 3.185 Å in PBEsol, and r²SCAN+rVV10's c/a of 1.589), with close-packed rows along x, and its lowest 32 atoms are held. The clean slab was relaxed in each semilocal method, also from one random shake, which found nothing lower by over 0.02 eV. No other reconstruction was tried, whatever the real face does.", "method": {"PBEsol": "Plane-wave PAW in the DFT code, with a cutoff of 510 eV (the middle of a smooth one), 3 × 3 k-points centred on Γ, Gaussian smearing of 0.15 eV extrapolated to zero, and a dipole correction. Sites and saddles were run without spin, unless a test of each found a lower magnetic state. Each site and saddle is converged to 0.03 eV/Å on DFT's own forces, and each saddle's DFT curvature along its path is negative or nearly zero, unless a doubt says otherwise. Forces had an SCF tolerance of 1e-6 eV an atom, which is looser than the default. Each energy had the default, and the program's search for lower electronic states. In a magnetic slab that search keeps the order of the slab's moments.", "r²SCAN+rVV10": "Converged in the same way at its own lattice constant (+1.5%), with a cutoff of 510 eV. Its points began at PBEsol's, and it had no search of its own for other sites or paths.", "RPBE": "Converged in the same way at its own lattice constant (+2.4%), with a cutoff of 510 eV. Its points began at PBEsol's, and it had no search of its own for other sites or paths.", "search": "The learned potential PET-MAD-S v1.6.0 and then PET-OMAD-S v1.0.0, corrected to this case's 12 PBEsol points, proposed the structures. From 6 unlike places it found 2 sites and traced 2 paths between sites. Exchange with the surface's atoms isn't covered. Every energy here is DFT's, but which sites a saddle joins, and the stability of each point in other directions, rest on that corrected potential.", "left_out": "The energies have no zero-point or thermal part, and no spin–orbit coupling. The cell is neutral, and the surface has no defects but those named."}, "known_errors": ["Against 87 measured barriers on flat faces, mostly of metals, r²SCAN+rVV10's median error is 26% (0.08 eV), more often too high than too low, which misses our mark of 20%. Between cases that share an adatom or a substrate and differ by over 0.1 eV, it has the right order in 169 of 186 pairs, with a mean error of 47% of the mean difference. The measurements have errors too, and those of different laboratories sometimes differ severalfold. On the 67 that all three have, the median errors are 25% in r²SCAN+rVV10, 26% in PBEsol and 19% in RPBE.", "Against 26 measured adsorption energies of metal atoms, nearly all on metals, r²SCAN+rVV10's median error is 26% (0.53 eV; always guessing the measured median gives 15%), and it binds too strongly in 21. That misses our mark of 10%.", "A harder search from other starts, begun on another potential, was made for 24 random cases of this sort. It changed none of 31 barriers by over 0.03 eV, and 2 more had a value in only one of the searches. Rearranged structures are only met by chance, and it met one over 0.1 eV below the usual search's lowest in 1 of those cases. In one its lowest site was 1.6 eV (20%) higher.", "In 15 random cases on flat metals, two more layers with a finer k-mesh and more vacuum changed barriers by a mean of 0.01 eV (2% of their mean size) and at most 0.03 eV, and adsorption energies by a mean of 0.04 eV (1% or less of their mean size) and at most 0.14 eV. In 1 case the larger cell gave no barrier. In one more the two cells' lowest sites were unlike structures, 2.8 eV apart.", "In 11 random cases on flat metals, a wider cell changed barriers by a mean of 0.01 eV (3% of their mean size) and at most 0.07 eV, and adsorption energies by a mean of 0.04 eV (1% of their mean size) and at most 0.11 eV. In one more the two cells' lowest sites were unlike structures, 1.1 eV apart."], "meanings": "An adsorption energy is from the clean slab and the free atom, and is negative where the atom binds. A barrier for hopping is the highest saddle on the lowest route that was found from the adatom's lowest site to a copy of it, less that site's energy. A structure counts as rearranged, and not as a site, if an atom of the slab has left its place, or if the adatom lies over 2 Å below where it would touch the slab from above (by covalent radii).", "doubts": ["Some of these results are doubtful; see the notes after them."], "energies_eV": {"barrier for hopping, in the easiest direction": {"PBEsol": 0.309, "r²SCAN+rVV10": 0.312, "RPBE": 0.275}, "adsorption energy": {"PBEsol": -3.475, "r²SCAN+rVV10": -3.549, "RPBE": -3.236}}, "agreement_between_methods": ["The barrier for hopping spans 0.037 eV among these 3 methods, or 12% of their mean size.", "The adsorption energy spans 0.313 eV among these 3 methods, or 9% of their mean size.", "They agree on the sign of each energy that more than one of them gives."], "rates_per_second": {"about": "At 25, 100, 250 and 400 °C, for crossing one copy of that saddle from the site that its barrier counts from, by transition-state theory with no tunnelling or recrossing. Every method takes PBEsol's prefactors, which treat the adatom alone, on a held slab, as a quantum harmonic oscillator. The prefactors haven't been checked against measurements, and an error of 0.1 eV in a barrier changes a rate 49-fold at 25 °C and 5.6-fold at 400 °C.", "hopping, in the easiest direction": {"prefactor": "2.7e13, 2.5e13, 2.3e13, 2.2e13 (from vibrations of 28.1, 29.3 and 29.3 THz at the site, and 30.2 and 38.0 THz across the saddle)", "PBEsol": "1.6e8, 1.6e9, 2.4e10, 1.1e11", "r²SCAN+rVV10": "1.4e8, 1.5e9, 2.2e10, 1.0e11", "RPBE": "6.1e8, 4.7e9, 5.1e10, 1.9e11", "fastest_over_slowest": "4.2, 3.2, 2.3, 1.9"}}, "routes_in_PBEsol": {"barrier for hopping, in the easiest direction": "Routes of this height span the whole plane. On the corrected potential one of them has 2 moves, of 1.8 and 1.8 Å, and advances by (-3.2, 0.0) Å."}, "sites_and_saddles_in_PBEsol": {"lowest site": {"place": "an hcp hollow (above an atom of the second layer)", "nearest_neighbours_A": "3 Zr at 2.10", "height_over_the_clean_slab's_outermost_atom_A": 1.14, "most_displaced_atom_of_the_slab": "Zr, by 0.06 Å", "adatom's_Hirshfeld_moment_muB": 0.0, "change_in_the_work_function_eV": -0.01, "atoms_around_the_adatom_A": "H 0.00 0.00 0.00; Zr 0.00 1.79 -1.11; Zr -1.55 -0.89 -1.11; Zr 1.55 -0.89 -1.11; Zr 0.00 0.00 -3.59; Zr 0.00 -3.69 -1.16; Zr 3.20 1.85 -1.16; Zr -3.20 1.85 -1.16"}, "saddle of the hop": {"energy_over_the_lowest_site_eV": 0.309, "place": "a bridge", "nearest_neighbours_A": "2 Zr at 2.04", "height_over_the_clean_slab's_outermost_atom_A": 1.25, "most_displaced_atom_of_the_slab": "Zr, by 0.08 Å", "adatom's_Hirshfeld_moment_muB": 0.0, "change_in_the_work_function_eV": 0.0, "adatom's_rough_share_of_the_motion_along_the_path": 0.92, "atoms_around_the_adatom_A": "H 0.00 0.00 0.00; Zr -1.60 0.05 -1.26; Zr 1.60 0.05 -1.26; Zr 0.00 -2.74 -1.18; Zr 0.00 2.77 -1.21; Zr 0.00 0.98 -3.67"}, "other site 1": {"energy_over_the_lowest_site_eV": 0.063, "place": "an fcc hollow (above no atom of the second layer)", "nearest_neighbours_A": "3 Zr at 2.13", "height_over_the_clean_slab's_outermost_atom_A": 1.12, "most_displaced_atom_of_the_slab": "Zr, by 0.04 Å", "adatom's_Hirshfeld_moment_muB": 0.0, "change_in_the_work_function_eV": -0.01, "atoms_around_the_adatom_A": "H 0.00 0.00 0.00; Zr -1.59 0.92 -1.08; Zr 0.00 -1.83 -1.08; Zr 1.59 0.92 -1.08; Zr 3.21 -1.85 -1.13; Zr -3.20 -1.85 -1.13; Zr 0.00 3.70 -1.13; Zr -1.59 -0.92 -3.51; Zr 0.00 1.84 -3.51; Zr 1.59 -0.92 -3.51"}}, "clean_surface": {"work_function_eV": {"PBEsol": 4.28, "r²SCAN+rVV10": 4.06, "RPBE": 4.03}, "top_layer's_d_band_centre_from_the_Fermi_level_eV": {"PBEsol": {"Zr": 1.35}}, "largest_Hirshfeld_moment_of_an_atom_muB": {"PBEsol": 0.0, "r²SCAN+rVV10": 1.06, "RPBE": 0.62}}, "free_atom": {"moment_muB": {"PBEsol": 1.0, "r²SCAN+rVV10": 1.0, "RPBE": 1.0}}, "notes_on_the_results": {"doubts": ["For the lowest site, saddle of the hop, other site 1 and clean slab, the program warned in RPBE that it couldn't confirm the electronic state as the lowest.", "The clean slab is magnetic in r²SCAN+rVV10 (up to 1.06 μB on an atom) and RPBE (up to 0.62 μB on an atom), but not in PBEsol. That magnetism may be an error of the functional, which its values then carry."]}, "run_times": ["r²SCAN+rVV10 relaxation of a bulk metal in the DFT code (2 atoms): 15 s on 8 vCPUs (AMD EPYC).", "r²SCAN+rVV10 relaxation of a clean slab (64 atoms): 4,417 s on 16 vCPUs (AMD EPYC).", "PBEsol relaxation of a bulk metal in the DFT code (2 atoms): 10 s on 8 vCPUs (AMD EPYC).", "PBEsol relaxation of a clean slab, 2 runs (64 atoms): 70 to 541 s each on 16 vCPUs (AMD EPYC).", "search for sites and paths on the learned potential PET-MAD-S v1.6.0 (65 atoms): 69 s on 8 vCPUs (AMD EPYC).", "PBEsol single points that steer the search in the DFT code, 2 runs (65 atoms): 10 to 17 s each on one H100.", "search for sites and paths on the learned potential PET-OMAD-S v1.0.0, corrected to the DFT points so far, 2 runs (65 atoms): 95 to 97 s each on 8 vCPUs (AMD EPYC).", "PBEsol points that settle a minimum, and its search for lower states, in the DFT code, 2 runs (65 atoms): 37 to 53 s each on one H100.", "PBEsol points that settle a saddle, and its search for lower states, in the DFT code (65 atoms): 37 s on one H100.", "PBEsol single point of a clean slab, with the search for lower states, in the DFT code (64 atoms): 24 s on one H100.", "PBEsol states of a free atom in the DFT code (1 atoms): 8 s on 8 vCPUs (AMD EPYC).", "PBEsol single points for the adatom's vibrations in the DFT code, 2 runs (65 atoms): 29 to 32 s each on one H100.", "r²SCAN+rVV10 single point of a clean slab, with the search for lower states, in the DFT code (64 atoms): 2,544 s on 16 vCPUs (AMD EPYC 9755).", "r²SCAN+rVV10 states of a free atom in the DFT code (1 atoms): 43 s on 8 vCPUs (AMD EPYC).", "r²SCAN+rVV10 points that settle a minimum, and its search for lower states, in the DFT code, 2 runs (65 atoms): 54 to 73 s each on one H100.", "r²SCAN+rVV10 points that settle a saddle, and its search for lower states, in the DFT code (65 atoms): 72 s on one H100.", "RPBE relaxation of a bulk metal in the DFT code (2 atoms): 9 s on 8 vCPUs (AMD EPYC).", "RPBE relaxation of a clean slab, 2 runs (64 atoms): 153 to 916 s each on 16 vCPUs (Intel Xeon).", "RPBE single point of a clean slab, with the search for lower states, in the DFT code (64 atoms): 42 s on one H100.", "RPBE states of a free atom in the DFT code (1 atoms): 10 s on 8 vCPUs (AMD EPYC).", "RPBE points that settle a minimum, and its search for lower states, in the DFT code, 2 runs (65 atoms): 52 to 62 s each on one H100.", "RPBE points that settle a saddle, and its search for lower states, in the DFT code (65 atoms): 56 s on one H100."]}